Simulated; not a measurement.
{"formula": "CaMn2Ge2", "space_group": "I4/mmm", "property": "altermagnetism and spin splitting", "method": {"name": "r²SCAN", "program": "dft", "known_error": "Its classing of a given order agreed with a second analysis for all 137 antiferromagnets in our tests, so it is as sure as the calculated order and structure."}, "notes": ["These values belong to the calculated collinear order, which may well not be the real one, and another order would have others.", "In the calculated order, spins are opposed in all of the Mn–Mn pairs at 2.96 Å and in none at 4.19 Å. The real crystal's pattern can be another.", "The remaining notes are on the crystal's structure and ground state.", "r²SCAN can give a metal moments that are too large, or that the real one lacks, and can choose the wrong order.", "r²SCAN's large moments on Mn made several metals' volumes over 5% too large in our tests."], "structure": {"cell": {"a": 4.189, "c": 10.768}, "sites": [["Ca", "2a", 0, 0, 0], ["Mn", "4d", 0, 0.5, 0.25], ["Ge", "4e", 0, 0, 0.3826]], "relaxed_in": "r²SCAN", "starting_structure": "a measured one from the Crystallography Open Database"}, "values": {"is_altermagnet": false, "largest_spin_moment_within_a_sphere_μB": 3.68}, "measured": ["Measured: ordered moment 2.7 μB (for Mn, 2 K, neutron diffraction).", "Measured: ordered moment 2.67 μB (for Mn, 2 K, neutron powder diffraction)."], "ground_state": {"method": "r²SCAN", "program": "dft", "energy_above_hull_meV_per_atom": 0, "magnetic_order": "antiferromagnetic"}, "notes_on_the_results": {"notes": ["It isn't an altermagnet, since an inversion takes one spin's atoms to the other's, which makes the two spins' bands the same at every k-point. None of the orders that were searched is one."]}}